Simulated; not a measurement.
{"formula": "ZrCo4Sn", "space_group": "F-43m", "property": "magnetic ordering temperature, exchange couplings and magnons", "method": {"name": "r²SCAN linear response, with a classical Monte Carlo", "program": "The DFT code and UppASD 6.0.2"}, "notes": ["The spins are turned slightly, with all the electrons free to relax, and the energy is mapped on E = −Σ J e·e over pairs of unit vectors, so a positive J favours parallel spins.", "The Curie–Weiss temperature is much rougher than an ordering temperature, and can have the wrong sign where couplings compete.", "A coupling's neighbours are the number of such pairs that an atom of its first site has, on average.", "The values leave out spin–orbit coupling.", "The remaining notes are on the crystal's structure and ground state.", "r²SCAN puts the magnetic metals Cr, Fe and Co too low in energy beside many of their compounds, so one that has been made can seem unstable, most of all where that element is among its competing phases.", "r²SCAN can give a metal moments that are too large, or that the real one lacks, and can choose the wrong order."], "caution": "Some of these results are doubtful; see the notes after them.", "values": {"curie_temperature_K": 1200, "mean_field_temperature_K": 1820, "curie_weiss_temperature_K": 1820, "model_keeps_the_order": true, "magnon_bandwidth_meV": 838, "spin_wave_stiffness_meV_Å2": 615, "exchange_stiffness_pJ_per_m": 18, "mean_spins_with_what_they_induce_μB": {"Co": 1.51}, "chief_couplings": [{"pair": "Co–Co", "distance_Å": 2.42, "neighbours": 3, "J_meV": 93.7}, {"pair": "Co–Co", "distance_Å": 2.48, "neighbours": 3, "J_meV": 52.0}, {"pair": "Co–Co", "distance_Å": 4.25, "neighbours": 12, "J_meV": 3.9}, {"pair": "Co–Co", "distance_Å": 4.91, "neighbours": 6, "J_meV": 2.2}, {"pair": "Co–Co", "distance_Å": 4.91, "neighbours": 6, "J_meV": -0.8}, {"pair": "Co–Co", "distance_Å": 5.47, "neighbours": 6, "J_meV": -3.4}]}, "structure": {"cell": {"a": 6.939}, "sites": [["Zr", "4a", 0, 0, 0], ["Co", "16e", 0.6265, 0.6265, 0.6265], ["Sn", "4c", 0.25, 0.25, 0.25]], "relaxed_in": "r²SCAN", "starting_structure": "a calculated one from the Alexandria database"}, "ground_state": {"method": "r²SCAN", "program": "dft", "energy_above_hull_meV_per_atom": 103, "magnetic_order": "ferromagnetic"}, "notes_on_the_results": {"notes": ["In this calculation it is a metal. The moment on Zr (0.49 μB) counts as induced, and not as a spin. Induced moments are by Hirshfeld's partitioning.", "All of one atom's couplings add up to: Co +470 meV. The model fades them out between 12 and 24 Å, and each sum is of the faded ones, though the chief couplings are given whole.", "In the model this order is stable against every small turn, so no spiral, canting or other order lies lower.", "The magnons are from linear spin-wave theory without anisotropy. The higher magnons would be broadened by the electrons' spin flips.", "The response is on a k-mesh of 1,024 points, with a smearing of 0.1 eV.", "A metal's distant couplings converge slowly. In our test on 142 metals of up to 16 atoms, by the force theorem, a k-mesh 1.5 times as fine, with the couplings faded out by 36 Å, changed the mean-field temperature by a median 1%. It changed those stiffnesses and magnon speeds that we would give as values by a median 3%, and one in ten by over 14%, and it reversed the order's stability against small turns in 9 of the metals."]}, "run_times": {"this_property": ["r²SCAN single point (6 atoms, 6×6×6 k-mesh, spin-polarised, light settings): 7 s on 4 vCPUs (AMD EPYC).", "r²SCAN single point with exchange couplings (6 atoms, 1,024 k-points, spin-polarised): 8.0 min on 8 vCPUs (Intel Xeon).", "UppASD, classical Heisenberg Monte Carlo temperature scan with the model's ground state and spin waves (4 spins and 5,464 couplings per cell, supercells of some thousands of spins): 9.2 min on 4 vCPUs (Intel Xeon).", "Together these used 1.7 vCPU-hours."]}}